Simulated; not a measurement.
{"formula": "Tl4S3", "space_group": "P2_1/c", "property": "effective masses", "method": {"name": "r²SCAN+rVV10 without spin–orbit coupling or phonons, as the bare bands' conductivity masses, averaged over each edge's carriers at 300 K", "program": "The DFT code and BoltzTraP2 26.3.1", "known_error": "In our tests against HSE06 with spin–orbit coupling, r²SCAN's mean masses were 8% off for the electrons of 12 semiconductors and 13% off for the holes of nine, which were mostly too light."}, "notes": ["A carrier's mass is the harmonic mean over directions.", "The distance to the next band is the least at one k-point, among the states within 0.1 eV of the edge.", "Spin–orbit coupling on its heavy atoms can change the masses markedly.", "Coordinates of k are in the reciprocal axes of the conventional cell.", "The remaining notes are on the crystal's structure and ground state.", "Without spin–orbit coupling, a narrow gap in r²SCAN+rVV10 of a compound of Sb, Te, Hg or Tl can be too wide as well as too narrow."], "values": {"electron_mass_mₑ": 0.6, "electron_masses_by_direction_mₑ": {"at 3° from [10−1]": 0.41, "along b": 0.53, "at 5° from [101]": 1.6}, "electron_density_of_states_mass_mₑ": 1.4, "effective_density_of_conduction_states_at_300_K_per_cm3": 4.2e+19, "conduction_bottom_at": "near k = (0.22, 0.02, 0.03)", "distance_to_the_next_conduction_band_eV": 0.0, "hole_mass_mₑ": 1.0, "hole_masses_by_direction_mₑ": {"along b": 0.69, "at 11° from [10−1]": 0.92, "at 13° from [101]": 2.2}, "hole_density_of_states_mass_mₑ": 2.1, "effective_density_of_valence_states_at_300_K_per_cm3": 7.8e+19, "valence_top_at": "near k = (0.14, 0, 0.08)", "distance_to_the_next_valence_band_eV": 0.04}, "structure": {"cell": {"a": 7.712, "b": 12.999, "c": 7.97, "beta": 103.59}, "sites": [["Tl", "4e", 0.0542, -0.001, 0.2842], ["Tl", "4e", 0.16, 0.2309, 0.034], ["Tl", "4e", 0.3783, 0.6854, 0.5893], ["Tl", "4e", 0.3846, 0.5579, 0.2064], ["S", "4e", 0.0559, 0.7502, 0.2674], ["S", "4e", 0.2674, 0.0448, 0.034], ["S", "4e", 0.409, 0.1421, 0.553]], "relaxed_in": "r²SCAN+rVV10", "starting_structure": "a measured one from the Crystallography Open Database"}, "ground_state": {"method": "r²SCAN+rVV10", "program": "dft", "energy_above_hull_meV_per_atom": 0, "magnetic_order": "none"}, "run_times": {"this_property": ["r²SCAN+rVV10 single point with band energies, 7 runs (28 atoms, 12 k-points): from 9 s (bands at 2 k-points) to 85 s (bands at 320 k-points) on 16 vCPUs (AMD EPYC), summing to 5.9 min.", "BoltzTraP2, band interpolation and Boltzmann transport (28 atoms, 8 bands, 716 irreducible k-points): 19 s on 4 vCPUs (AMD EPYC).", "Together these used 95 vCPU-minutes."]}}